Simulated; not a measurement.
{"formula": "YPd2Sb2", "space_group": "P4/nmm", "property": "orbital make-up of the electronic states", "method": {"name": "r²SCAN, with Löwdin's projections of the states", "program": "our DFT code", "known_error": "In our tests on 61 crystals, our DFT code and VASP agreed within 0.05 eV on a centre and 1 point on a share nine times in ten, but another choice of orbitals often changes a share by 10 to 60% of itself, and typically moves a centre by 0.1 eV, or by 0.3 for an early metal's d and 0.7 for a metal's p."}, "notes": ["Our DFT code projects the states on free atoms' orbitals, made orthogonal by Löwdin's method, and our own script averages over energy, so counts and shares are approximate.", "A shell's centre is the mean energy of the middle 80% of its filled states, over all its element's atoms, and its marks are the means around their 10% and 90% points. Its count includes its share of the bonds, so a formally empty shell has one too.", "Energies are from the Fermi level, and states are counted down to −12 eV, or −17 for Y 4d, Sb 5s and Sb 5p. A shell may have gaps between its marks, so its centre is a mean and needn't be a level. Weight in a distant band can pull a mark far out, and the centre too.", "Densities of states are of both spins, and are converged to about 5%, except beside narrow peaks and in dips. Those at the Fermi level are averaged over about 0.1 eV, so beside a steep edge they take in its tail.", "The rest of the states lies in shells that aren't named, such as most elements' outer s, or in no orbital, as between the atoms. Most metals' empty p shells aren't projected on, so their neighbours' counts and shares take in part of that weight.", "The d shell of Y is wide enough to take in part of the neighbours' states, so its weight in the filled states and at the Fermi level can be too high.", "These states are calculated without spin–orbit coupling, which would split Sb 5p."], "values": {"filled_shells": {"Y 4d": {"electrons_per_atom": 2.0, "centre_eV": -2.38, "lower_mark_eV": -7.2, "upper_mark_eV": -0.3}, "Pd 4d": {"electrons_per_atom": 9.4, "centre_eV": -3.53, "lower_mark_eV": -5.1, "upper_mark_eV": -1.8}, "Sb 5s": {"electrons_per_atom": 1.6, "centre_eV": -9.96, "lower_mark_eV": -11.8, "upper_mark_eV": -3.5}, "Sb 5p": {"electrons_per_atom": 3.5, "centre_eV": -3.81, "lower_mark_eV": -6.3, "upper_mark_eV": -0.8}}, "states_at_the_fermi_level_per_eV_per_atom": 0.56, "mean_states_per_eV_per_atom_in_ranges_from_the_fermi_level": {"−1.5 to 0 eV": 0.54, "−0.3 to 0 eV": 0.49, "0 to 0.3 eV": 0.42, "0 to 1.5 eV": 0.3}, "shares_at_the_fermi_level_percent": {"Sb 5p": 36, "Y 4d": 26, "Pd 4d": 25, "Sb 5s": 5, "the rest": 8}, "states_at_the_fermi_level_per_eV_per_atom_of_its_element": {"Y 4d": 0.72, "Pd 4d": 0.35, "Sb 5s": 0.075, "Sb 5p": 0.51}}, "structure": {"origin_choice": 2, "cell": {"a": 4.42, "c": 11.294}, "sites": [["Y", "2c", 0.25, 0.25, 0.2184], ["Pd", "2a", 0.75, 0.25, 0], ["Pd", "2c", 0.25, 0.25, 0.6395], ["Sb", "2b", 0.75, 0.25, 0.5], ["Sb", "2c", 0.25, 0.25, 0.8665]], "relaxed_in": "r²SCAN", "starting_structure": "a calculated one from the Open Quantum Materials Database"}, "ground_state": {"method": "r²SCAN", "program": "our DFT code", "energy_above_hull_meV_per_atom": 153, "magnetic_order": "none"}, "notes_on_the_results": {"notes": ["Within 1.5 eV of the Fermi level the density of states, per eV and atom and averaged over about 0.1 eV, is highest (0.80) at the upper end of that range. Within 1.5 eV of the Fermi level it is lowest (0.16) at +0.40 eV."]}, "run_times": {"this_property": ["Our DFT code, r²SCAN single point with density of states (10 atoms, 256 k-points, 1,350-point k-mesh for the density of states): 23 s on 16 vCPUs (Intel Xeon)."]}}